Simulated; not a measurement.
{"series": "Binding of C₂O₄²⁻, to give In(III) with n × oxalate, at a net charge of +3 − 2n", "what_changes": "the number of ligands, n", "about": "These values are gathered from the members' own records, and the series may have further members that aren't given here. A pair of members is compared in the methods that have both. The methods disagree on it if two put it in opposite orders, each by more than any stated margin, and it's otherwise too close to tell if one is within that margin. Signs are counted likewise. A percentage is null where the mean size is within the margin. Agreement between methods doesn't show that they're right.", "quantities": [{"quantity": "log₁₀ K of binding, with 12 outer waters", "methods_and_checks": ["Single points in def2-TZVPD and SMD water, with any CCSD(T) in a local approximation (DLPNO) and near its basis limit, on B3LYP-D4's structures and vibrations of the lowest forms that a learned potential proposed, at 25 °C. Any CCSD(T) has ωB97M-V's outer waters. All methods share their arrangements, which scatter by about 6 kJ/mol a solute, so small differences between members may be chance. Against 553 binding constants that were measured, or follow from measured constants, ωB97M-V's values with 12 outer waters were 2.5 powers of ten off on average (50% of their mean size), with a mean error of +1.8. The other methods' average misses were: PBE0-D3(BJ) 3.3, r²SCAN-D4 2.9, CCSD(T) 2.5 (on 131). Between like-charged cases that differ only in the ion or the ligand, the 2741 changes were off by 67% of their measured mean size, and 92% of the 1754 of a power of ten or more had the right sign. Within one oxidation state, the 2708 changes were off by 67% of their measured mean size, and 92% of the 1736 of a power of ten or more had the right sign. The check of ωB97M-V, whose marks were 2 powers of ten, 50% and 85%, was missed."], "members": [{"member": "n = 1", "note": "[In(H₂O)₆]³⁺ + C₂O₄²⁻ ⇌ [In(C₂O₄)(H₂O)₄]⁺ + 2 H₂O.", "ωB97M-V": 10.5, "PBE0-D3(BJ)": 11.8, "r²SCAN-D4": 11.1, "CCSD(T)": 13.5}, {"member": "n = 2", "note": "[In(C₂O₄)(H₂O)₄]⁺ + C₂O₄²⁻ ⇌ [In(C₂O₄)₂(H₂O)₂]⁻ + 2 H₂O.", "ωB97M-V": 4.4, "PBE0-D3(BJ)": 3.5, "r²SCAN-D4": 2.5, "CCSD(T)": 5.8}, {"member": "n = 3", "note": "[In(C₂O₄)₂(H₂O)₂]⁻ + C₂O₄²⁻ ⇌ [In(C₂O₄)₃]³⁻ + 2 H₂O.", "ωB97M-V": 2.5, "PBE0-D3(BJ)": 1.9, "r²SCAN-D4": 0.9}], "agreement": {"margin": 0.5, "all methods": {"on_each_member's_sign": {"agree": 3, "disagree": 0}, "on_each_pair's_order": {"agree": 3, "disagree": 0}}, "PBE0-D3(BJ) against ωB97M-V": {"on_each_member's_sign": {"agree": 3, "disagree": 0}, "on_each_pair's_order": {"agree": 3, "disagree": 0}, "mean_difference": -0.0667, "mean_absolute_difference_as_percent_of_the_mean_size": 16.1, "mean_absolute_difference_in_changes_between_members_as_percent_of_their_mean_size": 27.5}, "r²SCAN-D4 against ωB97M-V": {"on_each_member's_sign": {"agree": 3, "disagree": 0}, "on_each_pair's_order": {"agree": 3, "disagree": 0}, "mean_difference": -0.967, "mean_absolute_difference_as_percent_of_the_mean_size": 23.6, "mean_absolute_difference_in_changes_between_members_as_percent_of_their_mean_size": 31.3}, "CCSD(T) against ωB97M-V": {"on_each_member's_sign": {"agree": 2, "disagree": 0}, "on_each_pair's_order": {"agree": 1, "disagree": 0}, "mean_difference": 2.2, "mean_absolute_difference_as_percent_of_the_mean_size": 29.5, "mean_absolute_difference_in_changes_between_members_as_percent_of_their_mean_size": 26.2}}}, {"quantity": "log₁₀ K of binding, with no outer waters", "methods_and_checks": ["Single points in def2-TZVPD and SMD water, with any CCSD(T) in a local approximation (DLPNO) and near its basis limit, on B3LYP-D4's structures and vibrations of the lowest forms that a learned potential proposed, at 25 °C. Each species' form was chosen by ωB97M-V, allowing for outer waters, and so needn't be its lowest without them, or in another method. Against 553 binding constants that were measured, or follow from measured constants, ωB97M-V's values with no outer waters were 9.3 powers of ten off on average (185% of their mean size), with a mean error of +9.3. The other methods' average misses were: PBE0-D3(BJ) 10.0, r²SCAN-D4 10.1, LC-ωPBE-D3(BJ) 10.4, CCSD(T) 9.1 (on 188). Between like-charged cases that differ only in the ion or the ligand, the 2741 changes were off by 121% of their measured mean size, and 93% of the 1754 of a power of ten or more had the right sign. Within one oxidation state, the 2708 changes were off by 120% of their measured mean size, and 93% of the 1736 of a power of ten or more had the right sign. The check of ωB97M-V, whose marks were 2 powers of ten, 50% and 85%, was missed."], "members": [{"member": "n = 1", "note": "[In(H₂O)₆]³⁺ + C₂O₄²⁻ ⇌ [In(C₂O₄)(H₂O)₄]⁺ + 2 H₂O.", "ωB97M-V": 20.5, "PBE0-D3(BJ)": 20.3, "r²SCAN-D4": 20.5, "LC-ωPBE-D3(BJ)": 20.7, "CCSD(T)": 23.5}, {"member": "n = 2", "note": "[In(C₂O₄)(H₂O)₄]⁺ + C₂O₄²⁻ ⇌ [In(C₂O₄)₂(H₂O)₂]⁻ + 2 H₂O.", "ωB97M-V": 17.5, "PBE0-D3(BJ)": 17.2, "r²SCAN-D4": 17.4, "LC-ωPBE-D3(BJ)": 17.7, "CCSD(T)": 18.9}, {"member": "n = 3", "note": "[In(C₂O₄)₂(H₂O)₂]⁻ + C₂O₄²⁻ ⇌ [In(C₂O₄)₃]³⁻ + 2 H₂O.", "ωB97M-V": 13.4, "PBE0-D3(BJ)": 12.8, "r²SCAN-D4": 13.0, "LC-ωPBE-D3(BJ)": 13.5}], "agreement": {"margin": 0.5, "all methods": {"on_each_member's_sign": {"agree": 3, "disagree": 0}, "on_each_pair's_order": {"agree": 3, "disagree": 0}}, "PBE0-D3(BJ) against ωB97M-V": {"on_each_member's_sign": {"agree": 3, "disagree": 0}, "on_each_pair's_order": {"agree": 3, "disagree": 0}, "mean_difference": -0.367, "mean_absolute_difference_as_percent_of_the_mean_size": 2.1, "mean_absolute_difference_in_changes_between_members_as_percent_of_their_mean_size": 5.6}, "r²SCAN-D4 against ωB97M-V": {"on_each_member's_sign": {"agree": 3, "disagree": 0}, "on_each_pair's_order": {"agree": 3, "disagree": 0}, "mean_difference": -0.167, "mean_absolute_difference_as_percent_of_the_mean_size": 1.0, "mean_absolute_difference_in_changes_between_members_as_percent_of_their_mean_size": 5.6}, "LC-ωPBE-D3(BJ) against ωB97M-V": {"on_each_member's_sign": {"agree": 3, "disagree": 0}, "on_each_pair's_order": {"agree": 3, "disagree": 0}, "mean_difference": 0.167, "mean_absolute_difference_as_percent_of_the_mean_size": 1.0, "mean_absolute_difference_in_changes_between_members_as_percent_of_their_mean_size": 1.4}, "CCSD(T) against ωB97M-V": {"on_each_member's_sign": {"agree": 2, "disagree": 0}, "on_each_pair's_order": {"agree": 1, "disagree": 0}, "mean_difference": 2.2, "mean_absolute_difference_as_percent_of_the_mean_size": 11.6, "mean_absolute_difference_in_changes_between_members_as_percent_of_their_mean_size": 53.3}}}, {"quantity": "the product's shortest bond from the centre to that ligand, in Å", "methods_and_checks": ["B3LYP-D4 in C-PCM water, with no outer waters. Each species' form was chosen by ωB97M-V, allowing for outer waters, and so needn't be its lowest without them, or in another method."], "members": [{"member": "n = 1", "note": "In [In(C₂O₄)(H₂O)₄]⁺.", "B3LYP-D4": 2.144}, {"member": "n = 2", "note": "In [In(C₂O₄)₂(H₂O)₂]⁻.", "B3LYP-D4": 2.154}, {"member": "n = 3", "note": "In [In(C₂O₄)₃]³⁻.", "B3LYP-D4": 2.182}]}]}